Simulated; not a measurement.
{"formula": "Li2Ca3MgSi2N6", "space_group": "C2/m", "property": "spin–orbit splittings at the band edges", "method": {"name": "r²SCAN with spin–orbit coupling", "program": "dft", "known_error": "In our tests on 11 semiconductors with no atom heavier than tellurium, r²SCAN's split-off energies were typically 5% under the measured ones (in Carrier and Wei, arXiv:cond-mat/0403409), while its gaps are usually too narrow, and its spin splittings have had only one test against measurement (Sakano et al., arXiv:1205.3005)."}, "notes": ["The bands, and so the gap, were made self-consistent with spin–orbit coupling, with no atom moved.", "The crystal has an inversion, which with time reversal keeps every level twofold, so no band's spins are split.", "Coordinates of k are in the reciprocal axes of the conventional cell.", "The remaining notes are on the crystal's structure and ground state.", "The gap in r²SCAN is typically 20 to 30% too narrow, by our tests."], "structure": {"cell": {"a": 5.923, "b": 9.778, "c": 11.719, "beta": 99.65}, "sites": [["Li", "8j", 0.1744, 0.1755, 0.5594], ["Ca", "4g", 0, 0.1823, 0], ["Ca", "8j", 0.0509, 0.3232, 0.7464], ["Mg", "4i", 0.0644, 0, 0.722], ["Si", "4i", 0.3108, 0, 0.4366], ["Si", "4i", 0.3534, 0, 0.9187], ["N", "4i", 0.3394, 0, 0.0699], ["N", "4i", 0.3942, 0, 0.5916], ["N", "8j", 0.1571, 0.1441, 0.3825], ["N", "8j", 0.2341, 0.1444, 0.8512]], "relaxed_in": "r²SCAN", "starting_structure": "a calculated one from the Open Quantum Materials Database"}, "values": {"r²SCAN_gap_without_the_coupling_eV": 3.12, "r²SCAN_gap_with_the_coupling_eV": 3.12, "valence_top_at": "zone-boundary point k = (0, 1, 0)", "conduction_bottom_at": "zone-boundary point k = (0, 1, 0)", "valence_spin_splitting_meV": 0, "valence_spin_splitting_coefficient_α_eV_Å": 0, "conduction_spin_splitting_meV": 0, "conduction_spin_splitting_coefficient_α_eV_Å": 0}, "ground_state": {"method": "r²SCAN", "program": "dft", "energy_above_hull_meV_per_atom": 0, "magnetic_order": "none"}, "notes_on_the_results": {"notes": ["Without the coupling, neither edge is a threefold level that lies clear of the other bands, so no split-off energy is given."]}, "run_times": {"this_property": ["r²SCAN+SOC single point with band energies (28 atoms, 32 k-points, with a search for the band edges over many further k-points): 36 s on 16 vCPUs (Intel Xeon)."]}}